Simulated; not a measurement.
{"formula": "NbHBr6", "space_group": "P-1", "property": "Bader charges", "method": {"name": "r²SCAN+rVV10, with Bader's analysis of the density", "program": "our DFT code", "known_error": "In our tests on over 100 crystals, our DFT code's and VASP's mean charges of an element differed by 0.01 e in the median, and by about 0.3 e at most, in perchlorates, where our DFT code's match a calculation with all the electrons."}, "notes": ["Sites are numbered by element in the order of the structure's list, and are given only where an element's atoms differ by 0.05 e or more.", "A Bader charge is not an oxidation state: in a salt it's usually smaller, and in an alloy it also counts how the atoms share the space.", "Our own script averages the atoms' charges, and gives any maximum of the density on a bond between two like atoms of a non-metal or metalloid to those atoms.", "The remaining notes are on the crystal's structure and ground state.", "The gap of a halide in r²SCAN+rVV10 is typically 25 to 35% too narrow, by our tests."], "values": {"mean_charges_e": {"Nb": 2.15, "H": 0.28, "Br": -0.41}, "charges_of_unlike_sites_e": {"Br1": -0.43, "Br2": -0.43, "Br3": -0.36}, "mean_basin_volumes_Å3": {"Nb": 12.2, "H": 3.5, "Br": 34.8}}, "structure": {"cell": {"a": 6.552, "b": 6.509, "c": 6.416, "alpha": 101.3, "beta": 96.13, "gamma": 120.4}, "sites": [["Nb", "1a", 0, 0, 0], ["H", "1d", 0.5, 0, 0], ["Br", "2i", 0.086, 0.3914, 0.2512], ["Br", "2i", 0.2337, 0.2366, 0.7595], ["Br", "2i", 0.4025, 0.0679, 0.2238]], "relaxed_in": "r²SCAN+rVV10", "starting_structure": "a calculated one from the Alexandria database"}, "ground_state": {"method": "r²SCAN+rVV10", "program": "our DFT code", "energy_above_hull_meV_per_atom": 39, "magnetic_order": "none"}, "run_times": {"this_property": ["Our DFT code, r²SCAN+rVV10 single point with Bader charges (8 atoms, 180 k-points): 16 s on 16 vCPUs (Intel Xeon)."]}}